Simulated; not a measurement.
{"formula": "Ba2MnPuS5", "space_group": "Cmc2_1", "property": "refractive index and optical absorption", "method": {"name": "r²SCAN+rVV10 by independent particles, moved to HSE06's gap, without excitons, local fields, phonons or spin–orbit coupling", "program": "dft", "known_error": "We have no test on magnets, and in our tests on 54 other crystals with direct gaps over 1.2 eV, it missed the refractive index measured below the gap by 3% on average."}, "notes": ["Spin–orbit coupling, which is left out, splits a partly filled f shell, and may change the gap and this spectrum markedly.", "HSE06 can hold up moments and open a false gap in a compound that is really a metal, as many with one d electron or a mixed valence are.", "The onsets share the error of HSE06's gap. We have no test on such magnets, and in our tests on four magnetic dioxides of actinides HSE06 missed the measured gap by 0.3 eV on average.", "The remaining notes are on the crystal's structure and ground state.", "A partly filled 5f shell has several states in r²SCAN, and a calculation can end in one that is up to 0.1 eV per atom above the lowest, with another gap and another ranking of the magnetic orders.", "r²SCAN puts the filled 5f levels of plutonium too high and the empty ones too low, so the real gap may be much wider than r²SCAN's.", "r²SCAN+rVV10 can choose the wrong magnetic order, or give one to a crystal that really has none."], "caution": "Some of these results are doubtful; see the notes after them.", "structure": {"cell": {"a": 4.17, "b": 17.677, "c": 12.716}, "sites": [["Ba", "4a", 0, 0.1102, 0], ["Ba", "4a", 0, 0.1258, 0.3674], ["Mn", "4a", 0, 0.4456, 0.2468], ["Pu", "4a", 0, 0.2034, 0.6673], ["S", "4a", 0, 0.0503, 0.6534], ["S", "4a", 0, 0.291, 0.0292], ["S", "4a", 0, 0.3121, 0.3082], ["S", "4a", 0, 0.3509, 0.6811], ["S", "4a", 0, 0.4975, 0.9107]], "relaxed_in": "r²SCAN+rVV10", "starting_structure": "a calculated one from the Alexandria database"}, "values": {"refractive_index_at_long_wavelengths": 2.52, "electronic_permittivity": 6.35, "refractive_index_at_589_nm": 2.45, "refractive_index_at_589_nm_by_polarisation": {"along a": 2.6, "along b": 2.46, "along c": 2.28}, "birefringence_at_long_wavelengths": 0.248, "birefringence_at_589_nm": 0.423, "abbe_number": null, "onset_of_direct_absorption_at_1_per_μm_eV": 1.31, "onset_above_band_gap_eV": 0.05, "onset_of_direct_absorption_at_10_per_μm_eV": 1.7, "direct_absorption_at_589_nm_per_μm": 3.9, "efficiency_of_an_ideal_solar_cell_0.5_μm_thick_by_direct_absorption_percent": 31.2}, "ground_state": {"method": "r²SCAN+rVV10", "program": "dft", "energy_above_hull_meV_per_atom": 12, "magnetic_order": "antiferromagnetic"}, "notes_on_the_results": {"notes": ["Every transition is moved up by 0.82 eV, which makes the least direct gap 1.31 eV, as in HSE06. The band gap in HSE06 is 1.26 eV, and without phonons nothing is absorbed between the two.", "The transition across r²SCAN+rVV10's least direct gap is weak: its Kane energy 2|p|²/m is 0.01 eV, as a mean over polarisations (0.01 along a, 0.02 along b and 0.01 along c). The first transition at that point whose mean Kane energy is 1 eV or more lies 2.98 eV higher.", "The polarisations' onsets lie close together: their spread, from where one reaches 1 per μm to where all do, is 0.03 eV.", "Up to 8 eV, the mean ε₂, smoothed by 0.1 eV, has peaks of 2.4 at 1.7 eV and 5.2 at 5.3 eV.", "Light of 589 nm lies above the direct gap, so the index there is the real part of a complex one, which we haven't tested and which can change fast with the wavelength. The mean index rises by 0.1333 from 656 to 486 nm, for an Abbe number of 10.9, which doesn't count, since the crystal absorbs at or near those wavelengths.", "Sunlight (AM1.5G) offers 37.1 mA/cm² above the band gap of 1.26 eV, of which a film 500 nm thick on a mirror, with no reflection at its front, absorbs 35.2. With only the radiative loss of a perfect absorber with that gap, a film's efficiency would be 31.2%. That is as uncertain as the absorption near the edge.", "The shift exceeds the gap that it corrects, so the strength of the absorption near the edge is uncertain. Where that absorption is strong, the index is uncertain too, even at long wavelengths. In a magnet one shift for all transitions is crude, and those within an ion's own shell, which colour many such crystals, are missing. Its magnetic order, with its orbitals, has less symmetry than the given structure, and so adds to any difference between polarisations. Domains, or warmth, would average that part out. With Pu, spin–orbit coupling could lower the edge by anything from almost nothing to about 1.2 eV, and no value from this spectrum is corrected for that. If p, d or f levels of Pu form a band edge, spin–orbit coupling mixes them, which can brighten a weak or forbidden transition, though not one that parity forbids. r²SCAN+rVV10 misplaces the f levels of Pu, so the transitions from or to them are unreliable.", "The order of its spins splits polarisations that the given structure makes alike, so the spread of the onsets is unsure, and the birefringence may owe something to that order.", "The remaining notes are on the crystal's structure and ground state.", "The ground state's moments on plutonium are the spins alone, without the orbital moments that spin–orbit coupling brings. The real moments on plutonium, and their order, may be quite different, or they may vanish.", "In its magnetic order, a distortion strains the crystal by up to 0.4% and shifts atoms by up to 0.03 Å, which is averaged out in the structure that is given.", "The ground state's band edges weren't searched for again with spin–orbit coupling, so its gap with that may be too wide."]}, "run_times": {"this_property": ["HSE06 single point with band energies, 2 runs (36 atoms, 6 k-points, bands at 7 k-points, spin-polarised): 25 to 43 min each on 32 vCPUs (Intel Xeon).", "PBEsol+U single point, 2 runs (36 atoms, 4 k-points, spin-polarised): 40 s to 1.9 min each on 4 vCPUs (AMD EPYC).", "PBEsol+U search for the lowest filling of the orbitals (36 atoms, 4 k-points, spin-polarised, light settings): 2.8 min on 16 vCPUs (Intel Xeon).", "r²SCAN+rVV10 single point with independent-particle optics (36 atoms, 96 k-points, 276 empty bands, k·p interpolation between the k-points, spin-polarised): 59 min on 32 vCPUs (AMD EPYC).", "r²SCAN+rVV10 single point with independent-particle optics (36 atoms, 96 k-points, 1 k-point for the optics, 153 empty bands, spin-polarised): 39 min on 16 vCPUs (Intel Xeon).", "Together these used 79 vCPU-hours."]}}